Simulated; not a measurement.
{"formula": "Cs2Hg3Ge2S8", "space_group": "P-1", "property": "electronic permittivity and Born charges", "method": {"name": "HSE06 perturbation theory, with the ions held, on the structure from r²SCAN+rVV10", "program": "dft", "known_error": "In our tests of HSE06 on 19 crystals without moments, the electronic permittivity was typically 2% from the measured one, and at worst 35% too low."}, "notes": ["The indices and the reflectance, at normal incidence, hold well below the gap and above the vibrations, and the polarisability is by Clausius and Mossotti's relation. A single permittivity is a mean over directions, and the single index and the reflectance follow from the mean electronic permittivity. The principal indices are listed lowest first, and the birefringence is their spread.", "Tensors have x along a and y in the plane of a and b, and a Born tensor is that of the atom at its site's listed position, with a row for each direction of the field. An element's sites are numbered in the structure's order.", "The structure's stability wasn't tested in HSE06.", "The values leave out spin–orbit coupling.", "The remaining notes are on the crystal's structure and ground state.", "The gap in r²SCAN+rVV10 is typically 20 to 30% too narrow, by our tests."], "caution": "Some of these results are doubtful; see the notes after them.", "structure": {"cell": {"a": 6.601, "b": 7.812, "c": 9.03, "alpha": 107.9, "beta": 91.8, "gamma": 108.33}, "sites": [["Cs", "2i", 0.3938, 0.5414, 0.7546], ["Hg", "1a", 0, 0, 0], ["Hg", "2i", 0.1929, 0.9265, 0.6171], ["Ge", "2i", 0.2335, 0.8355, 0.2357], ["S", "2i", -0.0007, 0.7037, 0.0122], ["S", "2i", 0.1663, 0.647, 0.3815], ["S", "2i", 0.2159, 0.1187, 0.3722], ["S", "2i", 0.4487, 0.1372, 0.8488]], "relaxed_in": "r²SCAN+rVV10", "starting_structure": "a calculated one from the Materials Cloud three-dimensional crystals database, as copied in the data set Massive Atomic Diversity"}, "values": {"electronic_permittivity": 4.72, "refractive_index": 2.17, "principal_refractive_indices": [2.075, 2.185, 2.257], "birefringence": 0.183, "reflectance_below_the_gap": 0.137, "electronic_polarisability_Å3_per_formula_unit": 55.1, "electronic_permittivity_tensor": [[5.01, -0.18, 0.1], [-0.18, 4.35, -0.02], [0.1, -0.02, 4.81]], "born_charges_e": [{"site": "Cs", "mean": 1.44, "tensor": [[1.4, 0.07, -0.03], [0.04, 1.56, 0.07], [-0.03, 0.15, 1.35]]}, {"site": "Hg1", "mean": 1.65, "tensor": [[1.39, -0.58, -0.04], [-0.45, 1.98, -0.71], [0, -0.94, 1.59]]}, {"site": "Hg2", "mean": 1.96, "tensor": [[2.63, 0.03, 0.4], [-0.07, 0.99, 0.22], [-0.28, 0.29, 2.26]]}, {"site": "Ge", "mean": 2.66, "tensor": [[3.32, -0.27, -0.57], [-0.02, 1.77, -0.5], [0.62, -0.15, 2.89]]}, {"site": "S1", "mean": -1.54, "tensor": [[-1.63, 0.26, -0.53], [0.24, -1.27, 0.33], [-0.63, 0.18, -1.71]]}, {"site": "S2", "mean": -1.64, "tensor": [[-1.42, 0.13, 0.34], [0.1, -1.58, 0.17], [0.11, 0.28, -1.93]]}, {"site": "S3", "mean": -1.97, "tensor": [[-2.37, 0.55, 0.23], [0.22, -1.5, 0.06], [0.2, -0.01, -2.02]]}, {"site": "S4", "mean": -1.74, "tensor": [[-2.62, -0.47, 0.17], [-0.29, -0.96, 0], [0.01, -0.27, -1.64]]}]}, "ground_state": {"method": "r²SCAN+rVV10", "program": "dft", "energy_above_hull_meV_per_atom": 0, "magnetic_order": "none"}, "notes_on_the_results": {"notes": ["Those differ slightly, which adds to the error of any difference between the runs, and can by itself fail a check.", "The field's k-mesh was a little too coarse. So HSE06's response is corrected by two thirds of the change that r²SCAN shows from that mesh to a converged one, since HSE06's electronic permittivity changed by about that share in our tests. Uncorrected, the mean electronic permittivity is 4.63."]}, "run_times": {"this_property": ["HSE06 single point (15 atoms, 12 k-points): 44 s on 16 vCPUs (Intel Xeon).", "HSE06 DFPT permittivity and Born charges with their ground state (15 atoms, 12 k-points): 6.8 min on 32 vCPUs (AMD EPYC).", "r²SCAN DFPT permittivity and Born charges with their ground state (15 atoms, 12 k-points): 2.4 min on 16 vCPUs (Intel Xeon).", "r²SCAN DFPT permittivity and Born charges with their ground state (15 atoms, 48 k-points, further k-points of its own for the field's response): 60 s on 16 vCPUs (AMD EPYC).", "Together these used 4.7 vCPU-hours."]}}